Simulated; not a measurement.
{"formula": "C15H8O7S", "space_group": "P-1", "property": "band gap", "method": {"name": "HSE06, without phonons or spin–orbit coupling, but for the values that name the coupling", "program": "dft", "known_error": ""}, "notes": ["HSE06's band edges were sought on its k-mesh, at points where the ground state's bands lie at or near their edges, and where its own levels pointed to a narrower gap. So a place that symmetry doesn't fix is usually taken from those bands, and is only rough.", "Coordinates of k are in the reciprocal axes of the conventional cell."], "structure": {"cell": {"a": 9.156, "b": 9.095, "c": 9.483, "alpha": 68.35, "beta": 63.8, "gamma": 61.03}, "sites": [["C", "2i", 0.0005, 0.094, 0.1629], ["C", "2i", 0.0244, 0.646, 0.1153], ["C", "2i", 0.0424, 0.5161, 0.2519], ["C", "2i", 0.0264, 0.9475, 0.2987], ["C", "2i", 0.1121, 0.2978, 0.947], ["C", "2i", 0.1373, 0.8514, 0.8956], ["C", "2i", 0.1286, 0.1721, 0.082], ["C", "2i", 0.153, 0.7194, 0.0353], ["C", "2i", 0.1777, 0.4579, 0.31], ["C", "2i", 0.1749, 0.8985, 0.3523], ["C", "2i", 0.2941, 0.6585, 0.0929], ["C", "2i", 0.2782, 0.1144, 0.1398], ["C", "2i", 0.3052, 0.5303, 0.2277], ["C", "2i", 0.2911, 0.9739, 0.279], ["C", "2i", 0.3785, 0.9093, 0.6739], ["H", "2i", 0.1837, 0.3571, 0.4161], ["H", "2i", 0.1854, 0.7942, 0.4553], ["H", "2i", 0.3522, 0.8442, 0.6172], ["H", "2i", 0.3928, 0.7141, 0.0304], ["H", "2i", 0.414, 0.4842, 0.2715], ["H", "2i", 0.364, 1.0383, 0.6062], ["H", "2i", 0.4015, 0.9345, 0.3186], ["H", "2i", 0.5103, 0.836, 0.6847], ["O", "2i", 0.0663, 0.1369, 0.6338], ["O", "2i", 0.0779, 0.5651, 0.6708], ["O", "2i", 0.2287, 0.382, 0.8708], ["O", "2i", 0.2585, 0.9198, 0.8347], ["O", "2i", 0.3499, 0.3114, 0.6045], ["O", "2i", 0.3505, 0.5671, 0.6433], ["O", "2i", 0.3883, 0.1793, 0.0774], ["S", "2i", 0.2707, 0.4509, 0.6831]], "relaxed_in": "r²SCAN+rVV10", "starting_structure": "a measured one from the Crystallography Open Database"}, "values": {"band_gap_eV": 2.22, "gap_type": "indirect", "valence_top_at": "Γ", "conduction_bottom_at": "zone-boundary point k = (0.5, 0, 0)", "least_direct_gap_eV": 2.27, "least_direct_gap_at": "near k = (0.46, 0.16, 0.01)", "band_gap_with_spin_orbit_eV": 2.22}, "ground_state": {"method": "r²SCAN+rVV10", "program": "dft", "energy_above_hull_meV_per_atom": 311, "band_gap_eV": 1.53, "magnetic_order": "none"}, "notes_on_the_results": {"notes": ["Spin–orbit coupling doesn't change the gap in r²SCAN on this structure, and so is taken not to change HSE06's.", "The remaining notes are on the crystal's structure and ground state.", "Its volume ends 7% smaller than in the measured structure from which it began. The calculation leaves out thermal and zero-point expansion."]}, "run_times": {"this_property": ["HSE06 single point with band energies (62 atoms, 12 k-points, bands at 7 k-points): 63 s on 32 vCPUs (Intel Xeon).", "r²SCAN single point, 2 runs (62 atoms): 18 s (3×3×3 k-mesh) and 26 s (4×4×4 k-mesh) on 16 vCPUs (Intel Xeon).", "r²SCAN single point with band energies, 2 runs (62 atoms, 3×3×3 k-mesh): 30 s (bands at 46 k-points) and 54 s (bands at 106 k-points) on 16 vCPUs (Intel Xeon).", "r²SCAN+SOC single point with band energies (62 atoms, 3×3×3 k-mesh, with a search for the band edges over many further k-points): 47 s on 16 vCPUs (Intel Xeon).", "Together these used 80 vCPU-minutes.", "Of these, the runs added for a study of the band edges with spin–orbit coupling (methods run: r²SCAN, r²SCAN+SOC) used 47 vCPU-minutes.", "A calculation may also rest on runs that weren't added for it."]}}